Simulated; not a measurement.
{"formula": "Ru2MnAl", "space_group": "Fm-3m", "property": "optical response and colour of a metal", "method": {"name": "r²SCAN", "program": "dft", "known_error": "In our tests on 21 metals, its reflectance near 633 nm missed the measured one by 4 percentage points in the median, but by 19 to 28 in copper, TiN and AuAl₂, and in an earlier test by 38 in VN."}, "notes": ["The spectrum is that of independent particles, without local fields or spin–orbit coupling. The free electrons' damping isn't calculated, but taken as 0.1 eV. The transitions between bands are smeared by 0.1 eV, and their lifetimes, which would smooth peaks and dips, are left out.", "A reflectance is a flat surface's at normal incidence, and the colour is that of its mirror reflection in daylight. They and ε are means over polarisations. The film is free-standing and has that mean ε, and the sunlight is AM1.5G. The sphere is far smaller than the wavelength, and a value for a range is a mean over photon energy.", "These are the figures of the magnetic order that is given, and can change much with that order. The plasma energy and colour can be far off if the moments are false. Its magnetic order, with its orbitals, has less symmetry than the structure, and so adds to any difference between polarisations. Domains, or warmth, would average that part out.", "The lowest plasmon is taken as the first energy at which ε₁ rises through zero with an ε₂ under 2, or under 5 if that zero is sharp. The strongest peak of energy loss can lie far higher. Over 8 eV ε₁ often grazes zero, so the plasmon can be many eV wide, and another zero could have counted. Its energy hasn't been tested against measurement.", "The remaining notes are on the crystal's structure and ground state.", "r²SCAN can give a metal moments that are too large, or that the real one lacks, and can choose the wrong order."], "structure": {"cell": {"a": 5.946}, "sites": [["Ru", "8c", 0.25, 0.25, 0.25], ["Mn", "4a", 0, 0, 0], ["Al", "4b", 0.5, 0.5, 0.5]], "relaxed_in": "r²SCAN", "starting_structure": "a calculated one from the Open Quantum Materials Database"}, "values": {"unscreened_plasma_energy_of_free_electrons_eV": 2.55, "polarisation_of_plasmon_and_onset": "in the direction in which the crystal conducts best", "lowest_plasmon_eV": 20.09, "interband_onset_eV": null, "reflectance_percent": {"450 nm": 57, "550 nm": 56, "633 nm": 59, "650 nm": 59}, "permittivity_at_633_nm": {"ε1": 3.4, "ε2": 31}, "interband_ε2": {"0.5 eV": 39, "0.75 eV": 53, "1 eV": 55, "1.25 eV": 43, "1.5 eV": 35, "2 eV": 30, "3 eV": 23, "5 eV": 7.4}, "colour_CIELAB": {"L*": 80, "a*": 1, "b*": -1, "C*": 1}, "sunlight_absorbed_by_an_opaque_piece_percent": 40, "daylight_through_a_10_nm_film_percent": 15, "width_of_hyperbolic_range_eV": null, "absorption_of_a_small_sphere_in_water_um2_per_um3": {"400 to 700 nm": 9.4, "700 to 1350 nm": 3.3}, "mean_interband_ε2_from_800_to_2500_nm": 47}, "ground_state": {"method": "r²SCAN", "program": "dft", "energy_above_hull_meV_per_atom": 0, "magnetic_order": "antiferromagnetic"}, "notes_on_the_results": {"notes": ["The free electrons' plasma energy is 2.55 eV (2.7 at 45° from c, 2.7 at 35° from a and 2.2 at 55° from b). The plasmon is given for light polarised in the direction in which the crystal conducts best. That polarisation's ε₁ first rises through zero at 0.29 eV, but with an ε₂ of 65 that is too damped to count as a plasmon. The lowest zero that is sharp, or has little loss, is the plasmon at 20.09 eV.", "Up to 8 eV, the mean ε₂ of the transitions between bands has local peaks of 57 at 0.9 eV and 5.8 at 6.6 eV. For light polarised in the direction in which the crystal conducts best, the ε₂ of the transitions between bands is already over 1 at 0.3 eV, the lowest energy that is looked at, so no onset is given. A clear window, in which it stays under 1 just above the plasmon, is looked for only where the plasmon lies under 5 eV.", "At 633 nm, depending on the polarisation, the reflectance runs from 58 to 61%, a contrast of 2 points by the unrounded values.", "The absorption of a small sphere of it in water has no strong, clear peak between 0.5 and 5 eV, but rises to 70 μm² per μm³ by 5 eV. The sphere's plasmon needs ε₁ near −3.5 and a small ε₂.", "From 2.42 eV to 2.62 eV, ε₁ is negative for one polarisation and positive for another. But to count as hyperbolic it has to be larger in size than ε₂ in both, and no such range is 0.05 eV wide. Within that stretch it comes nearest at 2.52 eV, where ε is −1.5 + 28i at 55° from a and 3.0 + 27i at 35° from a.", "The order of its spins splits polarisations that the structure makes alike, so its contrast between polarisations and any hyperbolic range may owe something to that order, and aren't given as values."]}, "run_times": {"this_property": ["r²SCAN single point with independent-particle optics (8 atoms, 864 k-points, 64 empty bands, k·p interpolation between the k-points, spin-polarised): 41 min on 4 vCPUs (AMD EPYC)."]}}